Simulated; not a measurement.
{"formula": "Sr2NiUO6", "space_group": "P2_1/c", "property": "refractive index and optical absorption", "method": {"name": "r²SCAN+U by independent particles, moved to HSE06's gap, without excitons, local fields, phonons or spin–orbit coupling", "program": "dft", "known_error": "We have no test on magnets, and in our tests on 54 other crystals with direct gaps over 1.2 eV, it missed the refractive index measured below the gap by 3% on average."}, "notes": ["Spin–orbit coupling, which is left out, narrows the band gap by an estimated 0.27 eV, and may move the onsets by as much.", "The onsets share the error of HSE06's gap. In our tests on 44 magnetic insulators of 3d metals, HSE06 missed the measured gap, mostly an edge of absorption, by 0.7 eV on average, and was usually too wide.", "Coordinates of k are in the reciprocal axes of the conventional cell.", "The remaining notes are on the crystal's structure and ground state.", "In our tests on oxides of divalent Mn or Ni, the gap in r²SCAN with a U was mostly too narrow, by up to 1.8 eV.", "With spin–orbit coupling a gap in r²SCAN+U is usually too narrow, so it needn't be nearer the real one than the gap without.", "r²SCAN+U can choose the wrong magnetic order, or give one to a crystal that really has none."], "structure": {"cell": {"a": 5.776, "b": 5.791, "c": 9.968, "beta": 125.13}, "sites": [["Sr", "4e", 0.2412, 0.0319, 0.7482], ["Ni", "2a", 0, 0, 0], ["U", "2d", 0.5, 0, 0.5], ["O", "4e", 0.1795, 0.2144, 0.4638], ["O", "4e", 0.2472, 0.7165, 0.4616], ["O", "4e", 0.322, 0.0157, 0.2504]], "relaxed_in": "r²SCAN+U (U = 2.4 eV on Ni and 1 eV on uranium)", "starting_structure": "a calculated one from the Materials Project"}, "values": {"refractive_index_at_long_wavelengths": 2.06, "electronic_permittivity": 4.25, "refractive_index_at_589_nm": 2.12, "refractive_index_at_589_nm_by_polarisation": {"at 11° from c": 2.11, "along b": 2.11, "at 24° from a": 2.13}, "birefringence_at_long_wavelengths": 0.013, "birefringence_at_589_nm": 0.014, "abbe_number": 26, "onset_of_direct_absorption_at_1_per_μm_eV": 4.13, "onset_above_band_gap_eV": 0.87, "onset_of_direct_absorption_at_10_per_μm_eV": 4.81, "direct_absorption_at_589_nm_per_μm": 0, "efficiency_of_an_ideal_solar_cell_0.5_μm_thick_by_direct_absorption_percent": 0.2}, "ground_state": {"method": "r²SCAN+U", "program": "dft", "energy_above_hull_meV_per_atom": 23, "magnetic_order": "antiferromagnetic"}, "notes_on_the_results": {"notes": ["Every transition is moved up by 1.29 eV, which makes the least direct gap 3.28 eV, as in HSE06. That is also its band gap, to within 0.02 eV.", "The transition across r²SCAN+U's least direct gap, at the zone-boundary point k = (0, 0.5, 0.5), is forbidden or nearly so: its Kane energy 2|p|²/m is under 0.01 eV. No transition at that point up to 3.0 eV higher has a mean Kane energy of 1 eV.", "Direct absorption that is under 1 per μm, but can still matter in a thick piece, begins at the least direct gap of 3.28 eV.", "The polarisations' onsets lie close together: their spread, from where one reaches 1 per μm to where all do, is 0.03 eV.", "Up to 10 eV, the mean ε₂, smoothed, has peaks of 4.2 at 5.6 eV and 4.0 at 6.6 eV.", "In a magnet one shift for all transitions is crude, and those within an ion's own shell, which colour many such crystals, are missing. If p, d or f levels of uranium form a band edge, spin–orbit coupling mixes them, which can brighten a weak or forbidden transition, though not one that parity forbids. r²SCAN+U misplaces the f levels of uranium, so the transitions from or to them are unreliable."]}, "run_times": {"this_property": ["HSE06 single point with band energies (20 atoms, 30 k-points, bands at 7 k-points, spin-polarised): 8.9 min on 16 vCPUs (AMD EPYC).", "r²SCAN+U single point with independent-particle optics, 2 runs (20 atoms, 150 k-points, spin-polarised): 1.7 min (1 k-point for the optics, 83 empty bands) and 32 min (114 empty bands) on 16 vCPUs (AMD EPYC).", "Together these used 11 vCPU-hours."]}}